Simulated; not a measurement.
{"formula": "TaON", "space_group": "P2_1/c", "property": "point defect", "of": {"defect": "O on N's site"}, "method": {"name": "r²SCAN supercell at one k-point, searched from several starting structures in PBEsol, relaxed in VASP, given its energies by single points in our DFT code, corrected for its size, and set against HSE06's band edges, with VASP's changes of energy in a larger supercell of 192 atoms", "program": "VASP 6.6.1 for the supercells' structures, with our DFT code for their energies, our DFT code for the band edges and the permittivity, and pydefect 0.10.1 for the correction", "known_error": "This sort of defect wasn't checked systematically, but donors' levels deeper than 0.1 eV were 0.4 eV from measured ones on average, and anion vacancies' 0.6 eV; formation energies were 0.5 eV off for Schottky and Frenkel pairs, nearly all in halides, and a like calculation of neutral oxygen vacancies was 0.8 eV off; those tests had no larger supercell. All those tests but the oxygen vacancies' had VASP's energies for the supercells, and not our DFT code's. The cells weren't relaxed again in our DFT code, which would usually change the energies only slightly."}, "notes": ["Charges from +1 to −1 were calculated, in a supercell of 96 atoms whose images lie 10.4 Å apart. There, at one mean-value k-point, away from Γ, VASP relaxed 14 defect structures with PBEsol, and then, with r²SCAN, the best at each charge that the defect held. A relaxation stops, often at its first step in the second functional, once it is predicted to gain under 4 meV more in the first or 8 meV in the second, and that gain is counted. One that runs out of steps may have up to 50 meV left. The size correction (after Kumagai and Oba) uses a static permittivity of 19 to 33 by axis.", "Only the nearest neighbours are listed, so longer bonds may be left out. In such a compound of Ta, HSE06's gap may be too wide as well as too narrow, and the levels' depths err with it. The edges' error also passes into the formation energies of charged states, and of those with a shallow or localised carrier.", "The remaining notes are on the crystal's structure and ground state.", "The gap in r²SCAN is typically 20 to 30% too narrow, by our tests."], "caution": "Some of these results are doubtful; see the notes after them.", "values": {"host_band_gap_eV": 3.12, "stable_charges": [1, 0], "further_charges_may_be_stable": true, "transition_levels": [{"charges": "+1/0", "above_valence_band_eV": 3.1, "below_conduction_band_eV": 0.02, "kind": "shallow donor"}], "formation_energy_with_fermi_level_at_valence_band_top_eV": {"+1": -2.62, "0": 0.48}, "formation_energy_with_fermi_level_in_mid_gap_eV": -1.06, "growth_for_these_energies": {"favours_the_defect": "most", "chemical_potentials_from_elements_at_0_K_eV": {"O": -3.82, "N": -1.45}, "in_equilibrium_with": ["solid TaN from the Materials Project", "solid Ta₂O₅ (structure by analogy)"]}, "opposite_growth": {"chemical_potentials_from_elements_at_0_K_eV": {"O": -3.82, "N": -1.03}, "in_equilibrium_with": ["N₂ gas at 1000 K and 1 bar", "solid TaN from the Materials Project"], "adds_to_formation_energy_eV": 0.42}}, "structure": {"cell": {"a": 4.972, "b": 5.035, "c": 5.186, "beta": 99.64}, "sites": [["Ta", "4e", 0.207, 0.0453, 0.2839], ["O", "4e", 0.4378, 0.1742, 0.653], ["N", "4e", 0.0557, 0.744, 0.5211]], "relaxed_in": "r²SCAN", "starting_structure": "a measured one from the Crystallography Open Database"}, "ground_state": {"method": "r²SCAN", "program": "our DFT code", "energy_above_hull_meV_per_atom": 0, "magnetic_order": "none"}, "notes_on_the_results": {"notes": ["Aligned by the mean electrostatic potential, HSE06's valence-band top lies 0.54 eV below r²SCAN's, and its conduction-band bottom 0.26 eV above r²SCAN's, whose gap is 2.33 eV with the supercell's settings. These values leave out spin–orbit coupling, which hardly changes the ground state's gap. Unless it is said below, a deep level stays put while those edges move, so its depth changes by that edge's shift.", "The formation energies and levels are from single points in our DFT code with r²SCAN, at the same k-point, on the structures that VASP relaxed: the perfect cell's and the defect's at a charge of +1. The elements' energies are our DFT code's too, as the chemical potentials are. The structures, the spins, the orbitals that decide which states count, the band masses and the changes in the larger supercell are VASP's. So are r²SCAN's own gap and band edges above.", "With r²SCAN, VASP also relaxed the states that are stable or nearly so in a larger supercell, of 192 atoms whose images lie 13.1 Å apart, and corrected them likewise. That changed their energies by +0.01 eV at +1. The results include those changes, while the structures and any other state's energy are the first cell's. Counting from the valence-band top, the first cell alone gave (+1/0) shallow, about 0.02 eV from the conduction-band bottom by a hydrogen-like model.", "The level (+1/0) is shallow: no deeper state of its electron was found by a search that began in PBEsol, and a hydrogen-like model with a calculated band mass of 0.9 free-electron masses binds it by roughly 0.02 eV.", "At a charge of +1, it has 4 Ta at 2.10 to 2.22 Å, 1 O at 2.48 Å and 2 N at 2.48 to 2.56 Å, where N had 4 Ta at 2.05 to 2.17 Å, 1 O at 2.50 Å and 2 N at 2.52 to 2.59 Å.", "At a charge of −1 the extra electrons spread widely from each of the search's usual starting structures that settled in PBEsol, whose conduction band lies too low. So four distorted starting structures were relaxed again at a k-point where that band lies 0.30 eV higher. None gave a settled structure with those electrons localised in the gap. A DX centre isn't ruled out.", "N₂ and O₂ are taken as no richer than at 1000 K and 1 bar, and all else is at 0 K. With the Fermi level less than 2.62 eV above the valence-band top its energy is below zero, so it would form until it had pushed the Fermi level back.", "The remaining notes are on the crystal's structure and ground state.", "Only estimates put some other structures of this formula higher, so one may still be lower. They rest partly on a stored DFT result in ABINIT's r²SCAN, shifted by a fit to the scale of our DFT code's r²SCAN, and partly on a structure that a learned potential relaxed, and DFT didn't."]}, "run_times": {"this_property": ["Our DFT code, r²SCAN single point, 3 runs: from 8 s (12 atoms, 80 k-points) to 89 s (96 atoms, 1 k-point) on 4 vCPUs, summing to 2.7 min.", "Our DFT code, HSE06 single point with band energies (12 atoms, 80 k-points, bands at 5 k-points): 49 s on 16 vCPUs (AMD EPYC).", "Our DFT code, r²SCAN single point with band energies (12 atoms, 160 k-points, bands at 4 k-points): 14 s on 4 vCPUs (AMD EPYC).", "Our DFT code, r²SCAN DFPT Γ-point phonons, permittivity and Born charges with their ground state (12 atoms, 120 k-points, further k-points of its own for the field's response): 18 s on 16 vCPUs (AMD EPYC).", "pydefect, finite-size charge corrections, 17 runs: 2 to 3 s each on 4 vCPUs, summing to 39 s.", "Its runs, timed or not, include those on the perfect crystal, and any on an element, but not those behind its hull of competing phases."]}}